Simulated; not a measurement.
{"formula": "Gd3BiO7", "space_group": "P-1", "property": "lattice thermal conductivity", "of": {"temperature_K": 300}, "method": {"name": "the phonons' Boltzmann equation with three-phonon, four-phonon and isotope scattering but none by spins, and wave-like tunnelling between branches, on forces from r²SCAN", "program": "The DFT code, phono3py 4.13 and FourPhonon 1.3, with our own scripts for the force constants", "known_error": "In our test of r²SCAN near 300 K on 44 crystals that are bonded in three dimensions, it lay typically 13% above single crystals' measured values and 50% above polycrystals', and one in ten was off by a factor of 2. None of those was a metal or a magnet, or held hydrogen."}, "notes": ["The crystal is taken as perfectly ordered, and any mixing of its elements on one kind of site, as in a solid solution, would usually lower the conductivity, and greatly if their masses differ widely.", "The conductivity is a mean over directions, for the perfect lattice as it is at 0 K, whether or not that survives to this temperature.", "The force constants were fitted to the forces in 142 randomly displaced supercells, with Born charges found by perturbation theory with PBEsol, on the crystal as relaxed in that.", "The forces are those of the antiferromagnetic state that was calculated, at 0 K. Heat that the spins carry is left out, and so is their scattering of phonons. That scattering would lower the lattice's part, above all where the spins are disordered. In our test at 300 K, MnF₂, MnO and MnTe, and NiO and Fe₂O₃ with a U, came out at 0.7 to 1.4 times their measured conductivities, but Cr₂O₃ at 3.4 times.", "The strongest bonds set the cubic forces' share, which says little of a loosely held atom.", "The carriers' medians are weighted by the heat that each mode carries, and that of the free path needn't be the product of the other two. These medians follow whichever modes still carry the heat, so more scattering can raise them.", "Branches are counted from the lowest at each wavevector.", "The phonons' mesh has 343 wavevectors, and a listed mode's share of the heat is that of all its equivalent wavevectors together. The modes nearest Γ also stand for the longer waves that the mesh misses, so their shares, and those of the lowest frequencies, depend on the mesh.", "Tunnelling between branches is in the conductivity, and is left out of the shares of the heat and of the medians.", "The grains' walls are taken to scatter every phonon. The values by axis within one grain have the bulk crystal's tunnelling.", "An element's sites are numbered in the order in which the structure lists them.", "The heat capacity and the diffusivity too are the vibrations' alone.", "Wavevectors q are in the reciprocal axes of the conventional cell.", "The vibrations are calculated without spin–orbit coupling, which can shift them with such heavy atoms.", "The remaining notes are on the crystal's structure and ground state.", "The gap in r²SCAN is typically 20 to 30% too narrow, by our tests.", "r²SCAN can choose the wrong magnetic order, or give one to a crystal that really has none."], "caution": "The crystal's structure or ground state is in some doubt; see the notes after the results.", "structure": {"cell": {"a": 6.574, "b": 6.568, "c": 7.737, "alpha": 73.08, "beta": 89.76, "gamma": 81.45}, "sites": [["Gd", "2i", 0.2626, 0.4791, 0.3855], ["Gd", "2i", 0.269, 0.4638, 0.8825], ["Gd", "2i", 0.4616, 0.9953, 0.252], ["Bi", "1a", 0, 0, 0], ["Bi", "1b", 0, 0, 0.5], ["O", "2i", 0.0691, 0.6571, 0.619], ["O", "2i", 0.0745, 0.6729, 0.0391], ["O", "2i", 0.1161, 0.9063, 0.2742], ["O", "2i", 0.294, 0.0714, 0.514], ["O", "2i", 0.2974, 0.0744, 0.9522], ["O", "2i", 0.4427, 0.3541, 0.1672], ["O", "2i", 0.4532, 0.3631, 0.6545]], "relaxed_in": "r²SCAN", "starting_structure": "a guess, made by putting other elements into another crystal's structure, and relaxing or resizing it with learned potentials"}, "values": {"conductivity_W_per_m_K": 3.2, "conductivity_by_axis_W_per_m_K": {"a": 3.2, "b": 3.1, "c": 3.5}, "principal_conductivities_W_per_m_K": [2.7, 3.4, 3.5], "isotopically_pure_conductivity_W_per_m_K": 3.2, "conductivity_in_100_nm_grains_W_per_m_K": 2.2, "conductivity_by_axis_within_one_100_nm_grain_W_per_m_K": {"a": 2.0, "b": 2.2, "c": 2.3}, "frequency_below_which_heat_is_carried_in_100_nm_grains_cm-1": {"50%": 55, "90%": 250}, "percent_of_heat_by_the_lowest_three_branches_in_100_nm_grains": 64, "lattice_thermal_diffusivity_mm2_per_s": 1.4, "isochoric_heat_capacity_MJ_per_m3_K": 2.37, "heat_carriers": {"median_free_path_nm": 60, "median_speed_km_per_s": 2.8, "median_lifetime_ps": 16, "percent_of_heat_capacity_that_carries_half_the_heat": 0.31}, "frequency_below_which_heat_is_carried_cm-1": {"50%": 43, "90%": 143}, "percent_of_heat_by_frequency_cm-1": {"0 to 50": 58, "50 to 100": 26, "100 to 150": 7, "150 to 200": 2, "200 to 250": 1, "250 to 300": 1, "300 to 350": 1, "over 350": 4}, "percent_of_heat_by_branch": {"1": 17, "2": 36, "3": 24, "4": 3, "5": 1, "6": 1, "7 to 66": 18}, "modes_that_carry_the_most_heat": [{"branch": 3, "at": "q = (1/7, 0, 0)", "equivalent_wavevectors": 2, "frequency_cm-1": 40, "speed_km_per_s": 5.3, "lifetime_ps": 42, "percent_of_heat": 6.3}, {"branch": 2, "at": "q = (0, 0, 1/7)", "equivalent_wavevectors": 2, "frequency_cm-1": 20, "speed_km_per_s": 3.0, "lifetime_ps": 140, "percent_of_heat": 5.4}, {"branch": 3, "at": "q = (0, 0, 1/7)", "equivalent_wavevectors": 2, "frequency_cm-1": 34, "speed_km_per_s": 5.2, "lifetime_ps": 26, "percent_of_heat": 3.1}, {"branch": 2, "at": "q = (1/7, 1/7, 0)", "equivalent_wavevectors": 2, "frequency_cm-1": 29, "speed_km_per_s": 2.8, "lifetime_ps": 73, "percent_of_heat": 2.9}, {"branch": 3, "at": "q = (0, 1/7, 0)", "equivalent_wavevectors": 2, "frequency_cm-1": 40, "speed_km_per_s": 5.1, "lifetime_ps": 19, "percent_of_heat": 2.6}, {"branch": 3, "at": "q = (1/7, 1/7, 1/7)", "equivalent_wavevectors": 2, "frequency_cm-1": 57, "speed_km_per_s": 5.2, "lifetime_ps": 21, "percent_of_heat": 2.5}, {"branch": 2, "at": "q = (1/7, 0, −1/7)", "equivalent_wavevectors": 2, "frequency_cm-1": 28, "speed_km_per_s": 2.8, "lifetime_ps": 59, "percent_of_heat": 2.1}, {"branch": 1, "at": "q = (0, 1/7, 1/7)", "equivalent_wavevectors": 2, "frequency_cm-1": 24, "speed_km_per_s": 2.8, "lifetime_ps": 45, "percent_of_heat": 1.8}], "heat_capacity_weighted_anharmonic_linewidth_percent_of_frequency": 3.2, "cubic_forces_at_classical_thermal_displacements_percent_of_harmonic": 15, "four_phonon_percent_of_heat_carrying_phonons_scattering": 10, "tunnelling_percent_of_conductivity": 15}, "ground_state": {"method": "r²SCAN", "program": "dft", "energy_above_hull_meV_per_atom": 0, "magnetic_order": "antiferromagnetic", "kind_of_order_is_decided_in_this_method": false}, "notes_on_the_results": {"notes": ["The direction of the lowest principal value lies 32° from the normal to a and c.", "The conductivity would be 11% higher without four-phonon scattering, and unchanged in the relaxation-time approximation.", "Our own correction for the longest sound waves, which phono3py's mesh samples poorly, gives 17% of the conductivity.", "Tunnelling isn't calculated again for the mean values without four-phonon scattering, with one isotope of each element and in grains, but is held at 0.47 W/(m K).", "By the fitted force constants, the lowest optical mode at Γ is 71 cm⁻¹, with 54% of its kinetic energy on Gd (46% on Gd1), 33% on Bi (19% on Bi1 and 13% on Bi2) and 13% on O; and the lowest mode of the waves that double the cell, at q = (1/2, 1/2, 1/2), is 47 cm⁻¹, with 71% of its kinetic energy on Gd (50% on Gd1 and 11% on Gd2) and 21% on O.", "A separate calculation of its harmonic spectrum, by frozen waves, found no imaginary mode at its own wavevectors.", "The remaining notes are on the crystal's structure and ground state.", "An estimate puts this formula's other structure higher. It rests on a stored DFT result in the DFT code's r²SCAN+rVV10, shifted by a fit to the scale of the DFT code's r²SCAN. Only the shift depends on a structure that a learned potential relaxed.", "The magnetic order is undecided, since the lowest states are too close to rank with confidence."]}, "run_times": {"this_property": ["Drawing of randomly displaced supercells: 3 s on 4 vCPUs (Intel Xeon).", "r²SCAN single point, 146 runs (spin-polarised): from 26 s (66 atoms, 6 k-points) to 3.5 min (110 atoms, 16 k-points) on 16 vCPUs (AMD EPYC), summing to 2.7 h.", "PBEsol single point (22 atoms, 36 k-points, spin-polarised): 62 s on 4 vCPUs (AMD EPYC).", "PBEsol single point (22 atoms, 140 k-points, spin-polarised): 57 s on 16 vCPUs (AMD EPYC).", "PBEsol relaxation (22 atoms, 36 k-points, spin-polarised, 6 steps): 32 s on 16 vCPUs (AMD EPYC).", "PBEsol single point with band energies, 2 runs (22 atoms, 140 k-points, spin-polarised): 74 s (bands at 29 k-points) and 2.1 min (bands at 145 k-points) on 16 vCPUs (AMD EPYC).", "PBEsol DFPT permittivity and Born charges with their ground state (22 atoms, 80 k-points, 360-point k-mesh for the field's response in a reduced basis, spin-polarised): 7.3 min on 32 vCPUs (AMD EPYC).", "phono3py and FourPhonon, phonon Boltzmann transport with three-phonon scattering and randomly sampled four-phonon processes, after a fit of force constants to given forces (22 atoms, 343 three-phonon q-points): 19 min on 16 vCPUs (Intel Xeon).", "Together these used 53 vCPU-hours."]}}